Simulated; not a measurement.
{"formula": "MnSn2", "space_group": "I4/mcm", "property": "surface energy and work function", "of": {"face": "(1 1 0)", "terminations": ["2 Sn, with Sn at 1.58 Å beneath it as cut", "Sn, with 2 Mn at 0.80 Å beneath it as cut"]}, "method": {"name": "r²SCAN on a slab", "program": "dft", "known_error": "In our r²SCAN tests on four faces of Fe and Ni, work functions were 0.25 to 1.0 eV too low, and Fe's mean surface energy matched measurement; other magnets' are untested."}, "notes": ["The slab was started in the crystal's magnetic order, and no other was tried at the face.", "The surface stress is rough: in our test on one face of a metal, it went from 0.8 to 1.9 N/m with the mesh and the thickness.", "The moments are sizes, for each element's outermost atoms, however deep those lie. Each is within a sphere whose radius is about 0.4 of its atom's shortest bond, so a change in that bond at the face changes the value by that alone.", "The cut breaks 33.9 Sn–Sn (3.09 to 3.57 Å) and 15.1 Mn–Sn (2.87 to 2.88 Å) bonds per nm², for the two new faces together.", "The slab's two sides differ, so its energy and stress are their means, and any pair of numbers is in the order of the terminations.", "The slab is bare and stoichiometric. A learned potential (PET-OMat) chose its cut and starting positions, from which r²SCAN relaxed it, with its middle held. A reconstruction may have been missed, and no other thickness was tried.", "The values leave out spin–orbit coupling.", "The remaining notes are on the crystal's structure and ground state.", "r²SCAN puts grey tin, the reference for Sn, about 0.1 eV per atom too far below white tin, the metal (against the real difference in Mehl et al., arXiv:2010.07168). So a metal's formation energy can be about 0.1 eV too high for each Sn atom, as our fit to measured intermetallics also finds, with a wide scatter. That changes its energy above the hull only where elemental Sn is a competing phase.", "r²SCAN can give a metal moments that are too large, or that the real one lacks, and can choose the wrong order.", "r²SCAN's large moments on Mn made several metals' volumes over 5% too large in our tests."], "caution": "The crystal's structure or ground state is in some doubt; see the notes after the results.", "structure": {"cell": {"a": 6.734, "c": 5.577}, "sites": [["Mn", "4a", 0, 0, 0.25], ["Sn", "8h", 0.1656, 0.6656, 0]], "relaxed_in": "r²SCAN", "starting_structure": "a measured one from the Crystallography Open Database", "slab": {"atoms": 72, "thickness_A": 14.3, "surface_cell": {"a": 9.52, "b": 11.15, "gamma": 90.0}}}, "values": {"mean_surface_energy_J_per_m2": 0.68, "work_function_eV": [4.43, 4.16], "mean_tensile_surface_stress_averaged_over_directions_N_per_m": 0.5, "outer_atoms_move_out_from_slab_middle_A": [{"Sn": 0.0}, {"Sn": -0.02}], "moment_within_spheres_of_topmost_atoms_μB": [{"Mn": 3.6}, {"Mn": 3.89}], "their_moment_within_spheres_in_the_crystal_μB": [{"Mn": 3.58}, {"Mn": 3.58}]}, "ground_state": {"method": "r²SCAN", "program": "dft", "energy_above_hull_meV_per_atom": 49, "magnetic_order": "antiferromagnetic"}, "notes_on_the_results": {"notes": ["The remaining notes are on the crystal's structure and ground state.", "Its volume ends 6% larger than in the measured structure from which it began, which is beyond the usual error.", "In its magnetic order, a distortion shifts atoms by up to 0.03 Å, which is averaged out in the structure that is given."]}, "run_times": {"this_property": ["The learned potential PET-OMat, first guess at the structure, which DFT may not use (24 atoms): 9 s on 4 vCPUs (Intel Xeon).", "The learned potential PET-OMat, screening and relaxations of candidate slabs, 3 runs (at most 96 atoms): from 40 s (1 face) to 93 s (6 faces) on 16 vCPUs (Intel Xeon), summing to 2.9 min.", "r²SCAN relaxation in a fixed cell, 4 runs (spin-polarised, cell with vacuum): from 22 min (48 atoms, 24 k-points, 6 steps) to 4.2 h (72 atoms, 16 k-points, 5 steps) on 16 vCPUs (AMD EPYC), summing to 6.5 h.", "r²SCAN relaxation in a fixed cell (72 atoms, 18 k-points, spin-polarised, cell with vacuum, 6 steps): 23 min on 32 vCPUs (AMD EPYC).", "r²SCAN single point, 2 runs (72 atoms, spin-polarised, cell with vacuum): 19 min (30 k-points) and 47 min (36 k-points) on 32 vCPUs.", "r²SCAN single point, 6 runs (spin-polarised): from 1.7 min (24 atoms, 450 k-points) to 19 min (48 atoms, 45 k-points, cell with vacuum) on 16 vCPUs (AMD EPYC), summing to 56 min.", "Together these used 166 vCPU-hours.", "These runs were for 5 cuts of its faces together."]}}